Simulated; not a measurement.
{"formula": "Li4ZnReO6", "space_group": "C2", "property": "effective masses", "method": {"name": "r²SCAN without spin–orbit coupling or phonons, as the bare bands' conductivity masses, averaged over each edge's carriers at 300 K", "program": "The DFT code and BoltzTraP2 26.3.1"}, "notes": ["A carrier's mass is the harmonic mean over directions.", "The distance to the next band is the least at one k-point, among the states within 0.1 eV of the edge.", "Spin–orbit coupling on its heavy atoms can change the masses markedly.", "The moments are held in their order, which a real crystal may have lost at 300 K. Another order, even of nearly the same energy, can halve or double a heavy mass.", "Values are capped at 50 mₑ. A heavier mass is only rough, and the interpolation's noise can make it far too light.", "The remaining notes are on the crystal's structure and ground state.", "The magnetic orders were compared without spin–orbit coupling, which is strong on Re, and can change which is lowest.", "r²SCAN can choose the wrong magnetic order, or give one to a crystal that really has none."], "caution": "Some of these results are doubtful; see the notes after them.", "values": {"electron_mass_mₑ": 3.8, "electron_masses_by_direction_mₑ": {"at 3° from a": 2.0, "along b": 5.4, "at 3° from the normal to the ab plane": 9.7}, "electron_density_of_states_mass_mₑ": 5.4, "effective_density_of_conduction_states_at_300_K_per_cm3": 3.2e+20, "distance_to_the_next_conduction_band_of_its_spin_eV": 0.21, "hole_mass_mₑ": 6.5, "hole_masses_by_direction_mₑ": {"along b": 3.1, "at 7° from a": 8.4, "at 7° from the normal to the ab plane": "over 50"}, "hole_density_of_states_mass_mₑ": 13, "effective_density_of_valence_states_at_300_K_per_cm3": 1.1e+21, "distance_to_the_next_valence_band_of_its_spin_eV": 1.82}, "structure": {"cell": {"a": 5.097, "b": 8.951, "c": 5.043, "beta": 109.4}, "sites": [["Li", "2a", 0, 0, 0], ["Li", "2a", 0, 0.314, 0], ["Li", "2a", 0, 0.6767, 0], ["Li", "2b", 0, 0.17, 0.5], ["Zn", "2b", 0, 0.8265, 0.5], ["Re", "2b", 0, 0.4985, 0.5], ["O", "4c", 0.2273, 0.4973, 0.2757], ["O", "4c", 0.2306, 0.6542, 0.7383], ["O", "4c", 0.2357, 0.3439, 0.7382]], "relaxed_in": "r²SCAN", "starting_structure": "a calculated one from the Open Quantum Materials Database"}, "ground_state": {"method": "r²SCAN", "program": "dft", "energy_above_hull_meV_per_atom": 56, "magnetic_order": "antiferromagnetic"}, "notes_on_the_results": {"notes": ["Holes: 3.06 mₑ along b, 8.45 at 7° from a and 52 at 7° from the normal to the ab plane, with a harmonic mean of 6.46. Their density-of-states mass, with all bands and valleys, is 12.5 mₑ. At the edge's own wavevector, the next band of its spin lies 2.01 eV lower. Among the states within 0.1 eV of the edge, that vertical distance falls to about 1.82 eV.", "The gap of these bands, 0.40 eV, is well under HSE06's, 1.62, but HSE06 can overstate the gaps of such compounds, so either may be the nearer.", "The real crystal may be a metal, without these band edges.", "The magnetic cell is twice as large as the crystal's primitive cell. That folds the bands, so the next band can be the same one, brought from another wavevector.", "The remaining notes are on the crystal's structure and ground state.", "Without a U, the gap in r²SCAN of a compound with moments on an open d shell can be several times too narrow."], "on_the_method": {"known_error": "We have no test on magnets or on bands as narrow as its electrons' and holes', whose masses depend strongly on the functional, and whose real carriers often hop as small polarons."}}, "run_times": {"this_property": ["r²SCAN single point with band energies, 6 runs (24 atoms, 225 k-points, spin-polarised): from 20 s (bands at 1 k-point) to 1.8 min (bands at 288 k-points) on 16 vCPUs (Intel Xeon), summing to 6.8 min.", "BoltzTraP2, band interpolation and Boltzmann transport (24 atoms, 8 bands, 416 irreducible k-points): 10 s on 4 vCPUs (Intel Xeon).", "Together these used 1.8 vCPU-hours."]}}